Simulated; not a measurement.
{"formula": "Na3NbS4", "space_group": "Fdd2", "property": "effective masses", "method": {"name": "r²SCAN without spin–orbit coupling or phonons, as the bare bands' conductivity masses, averaged over each edge's carriers at 300 K", "program": "The DFT code and BoltzTraP2 26.3.1", "known_error": "We have no test on bands as narrow as its holes', whose masses depend strongly on the functional, and whose real carriers often hop as small polarons, while in our tests the electrons' masses of 12 semiconductors were 8% off HSE06's."}, "notes": ["A carrier's mass is the harmonic mean over directions.", "The distance to the next band is the least at one k-point, among the states within 0.1 eV of the edge.", "A density-of-states mass gives the effective density of states at 300 K, and can lie under the conductivity mass where a band isn't parabolic.", "The remaining notes are on the crystal's structure and ground state.", "The gap in r²SCAN is typically 20 to 30% too narrow, by our tests."], "values": {"electron_mass_mₑ": 1.6, "electron_masses_by_direction_mₑ": {"along a": 1.5, "along b": 1.6, "along c": 1.9}, "electron_density_of_states_mass_mₑ": 1.5, "effective_density_of_conduction_states_at_300_K_per_cm3": 4.6e+19, "conduction_bottom_at": "Γ", "distance_to_the_next_conduction_band_eV": 0.04, "hole_mass_mₑ": 12, "hole_masses_by_direction_mₑ": {"along c": 7.4, "along b": 14, "along a": 27}, "hole_density_of_states_mass_mₑ": 7.2, "effective_density_of_valence_states_at_300_K_per_cm3": 4.9e+20, "valence_top_at": "Γ", "distance_to_the_next_valence_band_eV": 0.0}, "structure": {"cell": {"a": 27.14, "b": 28.484, "c": 7.907}, "sites": [["Na", "8a", 0, 0, 0], ["Na", "8a", 0, 0, 0.4836], ["Na", "16b", 0.0029, 0.2467, 0.0143], ["Na", "16b", 0.0261, 0.3771, 0.7277], ["Na", "16b", 0.0938, 0.1442, 0.366], ["Na", "16b", 0.1101, 0.3437, 0.1552], ["Na", "16b", 0.1209, 0.4725, 0.2219], ["Nb", "16b", 0.0105, 0.1147, 0.7974], ["Nb", "16b", 0.1233, 0.007, 0.293], ["S", "16b", -0.0005, 0.3446, 0.0532], ["S", "16b", 0.0504, 0.1586, 0.9959], ["S", "16b", 0.0547, 0.0487, 0.7443], ["S", "16b", 0.0564, 0.0536, 0.2486], ["S", "16b", 0.0645, 0.4062, 0.4069], ["S", "16b", 0.0753, 0.2869, 0.7444], ["S", "16b", 0.0833, 0.2497, 0.2959], ["S", "16b", 0.0962, 0.4359, 0.8888]], "relaxed_in": "r²SCAN", "starting_structure": "a calculated one from the Materials Project"}, "ground_state": {"method": "r²SCAN", "program": "dft", "energy_above_hull_meV_per_atom": 0, "magnetic_order": "none"}, "run_times": {"this_property": ["r²SCAN single point with band energies, 6 runs (64 atoms, 12 k-points): from 29 s (bands at 4 k-points) to 18 min (bands at 320 k-points) on 16 vCPUs (Intel Xeon), summing to 41 min.", "BoltzTraP2, band interpolation and Boltzmann transport (64 atoms, 32 bands, 168 irreducible k-points): 12 s on 4 vCPUs (AMD EPYC).", "Together these used 11 vCPU-hours."]}}